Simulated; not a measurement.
{"formula": "Ba3Y2O5Br2", "space_group": "I4/mmm", "property": "orbital make-up of the electronic states", "method": {"name": "r²SCAN, with Löwdin's projections of the states", "program": "our DFT code", "known_error": "In our tests on 61 crystals, our DFT code and VASP agreed within 0.05 eV on a centre and 1 point on a share nine times in ten, but another choice of orbitals often changes a share by 10 to 60% of itself, and typically moves a centre by 0.1 eV, or by 0.3 for an early metal's d and 0.7 for a metal's p."}, "notes": ["Our DFT code projects the states on free atoms' orbitals, made orthogonal by Löwdin's method, and our own script averages over energy, so counts and shares are approximate.", "A shell's centre is the mean energy of the middle 80% of its filled states, over all its element's atoms, and its marks are the means around their 10% and 90% points. Its count includes its share of the bonds, so a formally empty shell has one too.", "What a shell has below the lowest energy that is counted, as in the 2s bands of N, O and F, is left out, so its count can be short.", "Energies are from the valence-band top, and states are counted down to −12 eV, or −17 for Ba 5p. A shell may have gaps between its marks, so its centre is a mean and needn't be a level. Weight in a distant band can pull a mark far out, and the centre too.", "The shares of the highest filled and the lowest empty state are means over any states that are degenerate with them. Those within 0.3 eV can differ, since a flatter band nearby can outweigh that state.", "The rest of the states lies in shells that aren't named, such as most elements' outer s, or in no orbital, as between the atoms. Most metals' empty p shells aren't projected on, so their neighbours' counts and shares take in part of that weight.", "The empty d shell of Ba is projected on for the shares, and not for the counts.", "The d shells of Ba and Y are wide enough to take in part of the neighbours' states, so their weight in the filled states can be too high.", "These states are calculated without spin–orbit coupling, which would split Ba 5p and Br 4p.", "The remaining notes are on the crystal's structure and ground state.", "The gap in r²SCAN is typically 20 to 30% too narrow, by our tests."], "values": {"filled_shells": {"Ba 5p": {"electrons_per_atom": 5.9, "centre_eV": -11.2, "lower_mark_eV": -12.0, "upper_mark_eV": -10.7}, "Y 4d": {"electrons_per_atom": 1.4, "centre_eV": -1.78, "lower_mark_eV": -3.6, "upper_mark_eV": -1.0}, "O 2p": {"electrons_per_atom": 5.1, "centre_eV": -1.15, "lower_mark_eV": -2.1, "upper_mark_eV": -0.3}, "Br 4p": {"electrons_per_atom": 5.7, "centre_eV": -2.04, "lower_mark_eV": -2.8, "upper_mark_eV": -1.2}}, "shares_within_0.3_eV_of_the_valence_band_top_percent": {"O 2p": 90, "Br 4p": 3, "Ba 5d": 2, "Y 4d": 2, "the rest": 3}, "shares_within_0.3_eV_of_the_conduction_band_bottom_percent": {"Ba 5d": 89, "Y 4d": 1, "O 2p": 1, "the rest": 8}, "shares_of_the_highest_filled_state_percent": {"O 2p": 91, "Br 4p": 4, "Y 4d": 1, "the rest": 4}, "shares_of_the_lowest_empty_state_percent": {"Ba 5d": 89, "Y 4d": 1, "the rest": 9}}, "structure": {"cell": {"a": 4.443, "c": 25.82}, "sites": [["Ba", "2a", 0, 0, 0], ["Ba", "4e", 0, 0, 0.1554], ["Y", "4e", 0, 0, 0.4177], ["O", "2b", 0, 0, 0.5], ["O", "8g", 0, 0.5, 0.0928], ["Br", "4e", 0, 0, 0.2953]], "relaxed_in": "r²SCAN", "starting_structure": "a calculated one from the Open Quantum Materials Database"}, "ground_state": {"method": "r²SCAN", "program": "our DFT code", "energy_above_hull_meV_per_atom": 10, "magnetic_order": "none"}, "notes_on_the_results": {"notes": ["The highest energy at which Ba 5p holds most of the states is −10.60 eV, and the next band begins 7.60 eV above that."]}, "run_times": {"this_property": ["Our DFT code, r²SCAN single point with density of states, 2 runs (12 atoms, 6×6×6 k-mesh, 13×13×13 k-mesh for the density of states): 26 to 32 s each on 16 vCPUs (Intel Xeon).", "Of these, the runs added for the analysis of the shells (methods run: r²SCAN) used 6.9 vCPU-minutes.", "Of these, the runs added for the analysis of the band edges (methods run: r²SCAN) used 8.5 vCPU-minutes.", "A calculation may also rest on runs that weren't added for it."]}}